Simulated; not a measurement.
{"material": "amorphous Sc₀.₉Al₀.₁O₁.₂₉N₀.₁₄ on 4H-SiC", "family": "amorphous insulators on GaN and silicon carbide", "design": {"channel": "4H-SiC", "host": "Sc", "guest": "Al", "share": 0.1, "nitrogen": 0.1}, "what": "one cell of amorphous Sc₀.₉Al₀.₁O₁.₂₉N₀.₁₄", "formula": "Al4Sc40N6O57", "method": "Quenched from the melt with the learned potential PET-MAD, which also gave the vibrations, and relaxed with its cell in r²SCAN (our DFT code). The gap with vibrations is from one snapshot, so its difference from the gap at rest is noisy. A gap is at Γ. It passes over one filled level for every 20 anions, and up to as many empty ones that are spread over fewer than ten atoms. The optical permittivity is from r²SCAN in VASP.", "check_against_measurements": {"summary": "Barriers for holes were compared with 18 photoemission values from three groups, mostly of simple oxides on GaN. A change of insulator within one group's values was 0.63 eV off, against 1.03 eV for predicting no change, but among the metal oxides alone it was hardly better than predicting no change. Barriers for electrons failed the same check (1.6 eV off, no better than no change), and oxynitrides, the interface's own dipole and the other properties are unchecked.", "properties": {"barrier for holes": {"bar": "missed, with an error in a change of 0.63 eV, where 0.5 was allowed and predicting no change gives 1.03", "least_change_taken_as_resolved": "0.65 eV"}}, "failed": {"barrier for electrons": "an error in a change of 1.63 eV, against a bar of 0.50 and 1.60 for predicting no change"}}, "known_limit": "Against 12 measured cases on GaN and SiC, ten of this method's conduction edges were within about 0.8 eV, as often high as low. MgO's was about 3 eV too low, and that of an oxide of Al and Ti 1.5 eV too high. So a change in the barrier for electrons between insulators was no better than predicting none.", "caveats": ["By our own rule, a cell is partly crystallised if its cations' strongest Bragg peak is over half a perfect crystal's. Glassy ones have 0.15 to 0.4 of it, and some lie between.", "The hybrid's gaps of these glasses can miss those of real films by about 2 eV either way. Silica's is 9.9 eV against a measured 8.9 (Afanas'ev and Stesmans, 2000), and MgO's barriers on GaN are 2.3 eV for holes and 0.1 for electrons, against a measured 1.2 and 2.8 (Supardan and colleagues, 2019)."], "quench_ps": 14.1, "partly_crystallised": false, "gap_ev": {"r2scan": 3.549, "hse06": 4.558, "dielectric_dependent_pbe0": 5.155, "dielectric_dependent_pbe0_with_vibrations": 4.927}, "cations": {"Al": {"anions_around": 4.0, "median_bond_angstrom": 1.796}, "Sc": {"anions_around": 5.725, "median_bond_angstrom": 2.114}}, "largest_force_left_ev_angstrom": 0.026, "structure_from_learned_potential": {"lattice_angstrom": [[11.039, 0.0, 0.0], [0.0, 11.039, 0.0], [0.0, 0.0, 11.039]], "sites_fractional": [["Sc", 0.7406, 0.6036, 0.2341], ["Al", 0.6972, 0.6324, 0.8042], ["Sc", 0.1631, 0.7599, 0.6306], ["O", 0.1266, 0.2282, 0.9409], ["Sc", 0.7186, 0.2931, 0.2922], ["O", 0.2437, 0.1595, 0.7315], ["Sc", 0.7925, 0.1153, 0.4916], ["Sc", 0.9956, 0.5815, 0.3705], ["O", 0.7697, 0.9673, 0.6166], ["O", 0.7233, 0.202, 0.6503], ["O", 0.9734, 0.0634, 0.5058], ["Sc", 0.4424, 0.5228, 0.6831], ["Sc", 0.5262, 0.4908, 0.99], ["O", 0.5405, 0.3269, 0.2475], ["O", 0.6341, 0.7807, 0.8119], ["O", 0.5309, 0.0649, 0.1215], ["O", 0.8, 0.944, 0.3627], ["N", 0.0883, 0.4008, 0.3932], ["Al", 0.9317, 0.6001, 0.6639], ["Sc", 0.0386, 0.3598, 0.8327], ["Al", 0.7933, 0.3076, 0.0062], ["Sc", 0.9648, 0.8521, 0.8061], ["O", 0.3139, 0.6525, 0.7233], ["O", 0.8201, 0.6691, 0.9038], ["Sc", 0.8753, 0.0486, 0.0341], ["O", 0.2122, 0.1585, 0.4771], ["O", 0.5761, 0.6503, 0.3073], ["Sc", 0.9926, 0.3355, 0.2351], ["Sc", 0.6458, 0.9926, 0.2618], ["O", 0.2055, 0.938, 0.6144], ["O", 0.5337, 0.5531, 0.5288], ["Sc", 0.4517, 0.7344, 0.8683], ["O", 0.6986, 0.4628, 0.3613], ["N", 0.5478, 0.5635, 0.8237], ["O", 0.5069, 0.8763, 0.2843], ["O", 0.8353, 0.2427, 0.1509], ["Sc", 0.1596, 0.1247, 0.0827], ["O", 0.0384, 0.8537, 0.3572], ["Sc", 0.5115, 0.7562, 0.4424], ["Sc", 0.2471, 0.9725, 0.8115], ["O", 0.3476, 0.3835, 0.4419], ["O", 0.268, 0.9631, 0.3506], ["O", 0.2944, 0.804, 0.1695], ["N", 0.0283, 0.9609, 0.1025], ["Sc", 0.3445, 0.0056, 0.5157], ["Sc", 0.2302, 0.2753, 0.3171], ["O", 0.527, 0.8329, 0.0199], ["O", 0.4217, 0.3454, 0.7183], ["O", 0.7738, 0.57, 0.6846], ["O", 0.125, 0.642, 0.4977], ["Sc", 0.3021, 0.28, 0.8769], ["Sc", 0.4684, 0.7118, 0.1611], ["O", 0.6172, 0.0404, 0.7974], ["O", 0.6232, 0.6194, 0.0828], ["O", 0.0248, 0.5457, 0.7792], ["O", 0.0813, 0.1674, 0.2565], ["O", 0.4516, 0.1451, 0.5821], ["N", 0.2799, 0.9933, 0.0029], ["O", 0.1596, 0.3678, 0.164], ["Sc", 0.2084, 0.7819, 0.3303], ["Sc", 0.0918, 0.0338, 0.3752], ["O", 0.9137, 0.5062, 0.5297], ["O", 0.7609, 0.9449, 0.128], ["Sc", 0.0835, 0.1167, 0.6396], ["Sc", 0.2455, 0.5378, 0.4048], ["Sc", 0.5065, 0.4707, 0.3526], ["O", 0.8268, 0.1827, 0.9144], ["O", 0.64, 0.3471, 0.0149], ["O", 0.4793, 0.898, 0.5493], ["O", 0.4601, 0.1828, 0.9033], ["O", 0.8228, 0.9296, 0.9025], ["O", 0.9069, 0.4118, 0.9604], ["Sc", 0.2472, 0.5174, 0.1153], ["Sc", 0.6082, 0.8959, 0.6737], ["Sc", 0.7211, 0.5783, 0.5088], ["Sc", 0.3715, 0.9801, 0.1876], ["O", 0.3369, 0.7068, 0.4336], ["O", 0.3694, 0.6293, 0.9993], ["O", 0.1096, 0.6231, 0.0227], ["Sc", 0.1838, 0.609, 0.8542], ["N", 0.9647, 0.7628, 0.644], ["O", 0.8673, 0.2755, 0.4138], ["O", 0.8468, 0.7214, 0.1286], ["O", 0.9929, 0.0292, 0.766], ["O", 0.3783, 0.3802, 0.0247], ["Sc", 0.4921, 0.0058, 0.9385], ["Sc", 0.8476, 0.8364, 0.5081], ["Al", 0.9737, 0.3569, 0.5079], ["Sc", 0.9052, 0.8619, 0.2294], ["O", 0.9035, 0.5006, 0.2065], ["O", 0.0169, 0.2929, 0.6525], ["O", 0.2087, 0.4292, 0.8401], ["O", 0.319, 0.1663, 0.1894], ["N", 0.1468, 0.8101, 0.8438], ["O", 0.6766, 0.7582, 0.5439], ["Sc", 0.8013, 0.0785, 0.7687], ["Sc", 0.4802, 0.2436, 0.0992], ["O", 0.3737, 0.5411, 0.2444], ["O", 0.4147, 0.9051, 0.799], ["Sc", 0.1653, 0.8407, 0.0356], ["Sc", 0.7208, 0.8005, 0.9994], ["Sc", 0.9319, 0.5817, 0.0264], ["Sc", 0.3217, 0.2643, 0.5877], ["O", 0.1476, 0.6171, 0.2654], ["Sc", 0.5541, 0.1997, 0.7245], ["O", 0.6624, 0.14, 0.3654], ["O", 0.8365, 0.6833, 0.3798]]}, "structure_after_r2scan": {"lattice_angstrom": [[10.832, -0.172, -0.009], [-0.172, 11.153, 0.08], [-0.009, 0.08, 11.048]], "sites_fractional": [["Sc", 0.7398, 0.6024, 0.2355], ["Al", 0.6979, 0.6373, 0.8021], ["Sc", 0.1639, 0.76, 0.6327], ["O", 0.129, 0.2287, 0.9396], ["Sc", 0.714, 0.2956, 0.2943], ["O", 0.2457, 0.1589, 0.7293], ["Sc", 0.7908, 0.1137, 0.4904], ["Sc", 0.9914, 0.5787, 0.3726], ["O", 0.7732, 0.967, 0.6187], ["O", 0.7314, 0.1999, 0.6489], ["O", 0.9728, 0.0607, 0.502], ["Sc", 0.4369, 0.5229, 0.6876], ["Sc", 0.5251, 0.493, 0.9924], ["O", 0.5346, 0.33, 0.2473], ["O", 0.6352, 0.7823, 0.8121], ["O", 0.5328, 0.0663, 0.1192], ["O", 0.7969, 0.9443, 0.3618], ["N", 0.0888, 0.4018, 0.3952], ["Al", 0.9315, 0.5955, 0.6635], ["Sc", 0.0389, 0.3576, 0.8318], ["Al", 0.7942, 0.305, 0.0077], ["Sc", 0.9589, 0.8441, 0.8057], ["O", 0.3155, 0.658, 0.7255], ["O", 0.8267, 0.6771, 0.899], ["Sc", 0.8763, 0.047, 0.0352], ["O", 0.2156, 0.1564, 0.4733], ["O", 0.5773, 0.6514, 0.3097], ["Sc", 0.99, 0.3336, 0.239], ["Sc", 0.6468, 0.9948, 0.2589], ["O", 0.2074, 0.9376, 0.613], ["O", 0.5279, 0.5545, 0.5311], ["Sc", 0.4495, 0.7364, 0.8673], ["O", 0.6955, 0.4627, 0.367], ["N", 0.5452, 0.5665, 0.8261], ["O", 0.5076, 0.8729, 0.2796], ["O", 0.8301, 0.2402, 0.153], ["Sc", 0.1612, 0.1236, 0.0817], ["O", 0.0351, 0.8536, 0.3639], ["Sc", 0.5141, 0.7581, 0.4421], ["Sc", 0.244, 0.9734, 0.8089], ["O", 0.3463, 0.3841, 0.442], ["O", 0.2696, 0.9626, 0.3486], ["O", 0.2914, 0.8027, 0.169], ["N", 0.0297, 0.961, 0.1082], ["Sc", 0.348, 0.0074, 0.5132], ["Sc", 0.2344, 0.2776, 0.3132], ["O", 0.5256, 0.8339, 0.0187], ["O", 0.4285, 0.3437, 0.7163], ["O", 0.7703, 0.5673, 0.6867], ["O", 0.123, 0.6408, 0.4992], ["Sc", 0.3062, 0.2825, 0.8728], ["Sc", 0.4676, 0.714, 0.1632], ["O", 0.62, 0.0412, 0.7969], ["O", 0.6226, 0.6246, 0.0835], ["O", 0.0261, 0.5416, 0.7772], ["O", 0.08, 0.1696, 0.2548], ["O", 0.4574, 0.1457, 0.5831], ["N", 0.2801, 0.9924, 0.0013], ["O", 0.1603, 0.3709, 0.167], ["Sc", 0.2059, 0.7823, 0.3337], ["Sc", 0.0924, 0.0342, 0.3713], ["O", 0.9101, 0.5017, 0.5319], ["O", 0.7603, 0.9392, 0.1278], ["Sc", 0.0848, 0.116, 0.6361], ["Sc", 0.2429, 0.5378, 0.4079], ["Sc", 0.5035, 0.4709, 0.3547], ["O", 0.8299, 0.1836, 0.9152], ["O", 0.6421, 0.3516, 0.0162], ["O", 0.4846, 0.9024, 0.5415], ["O", 0.4637, 0.1832, 0.9019], ["O", 0.8241, 0.9317, 0.9042], ["O", 0.9107, 0.411, 0.9633], ["Sc", 0.2406, 0.5256, 0.12], ["Sc", 0.6066, 0.8987, 0.6746], ["Sc", 0.7174, 0.5804, 0.5111], ["Sc", 0.3707, 0.9786, 0.1856], ["O", 0.3362, 0.709, 0.4341], ["O", 0.3645, 0.6282, 0.9992], ["O", 0.1067, 0.6244, 0.0229], ["Sc", 0.185, 0.6073, 0.8554], ["N", 0.9637, 0.7586, 0.6433], ["O", 0.8669, 0.2756, 0.4121], ["O", 0.8492, 0.7199, 0.1279], ["O", 0.9988, 0.023, 0.7644], ["O", 0.3787, 0.377, 0.0224], ["Sc", 0.4929, 0.0073, 0.9375], ["Sc", 0.8526, 0.84, 0.5086], ["Al", 0.9721, 0.3562, 0.5106], ["Sc", 0.9022, 0.8585, 0.2325], ["O", 0.8977, 0.4969, 0.2082], ["O", 0.0158, 0.288, 0.6525], ["O", 0.2153, 0.4302, 0.8301], ["O", 0.3192, 0.1644, 0.187], ["N", 0.144, 0.8074, 0.8427], ["O", 0.6779, 0.7585, 0.5467], ["Sc", 0.8084, 0.078, 0.769], ["Sc", 0.4813, 0.2438, 0.0966], ["O", 0.372, 0.544, 0.2462], ["O", 0.4143, 0.906, 0.7968], ["Sc", 0.1623, 0.8402, 0.0357], ["Sc", 0.7198, 0.7999, 0.0005], ["Sc", 0.928, 0.5804, 0.0273], ["Sc", 0.3275, 0.2615, 0.5862], ["O", 0.1445, 0.6178, 0.2671], ["Sc", 0.5611, 0.2012, 0.7257], ["O", 0.6583, 0.1393, 0.3645], ["O", 0.8362, 0.6845, 0.3787]]}, "run_times": ["r²SCAN and HSE06 on the channel's crystal in our DFT code (8 atoms): 8 s on 16 vCPUs (Intel Xeon).", "melt, quench and vibrations of the glass with PET-MAD, 6 runs (107 atoms): 1,516 to 3,002 s each on 4 vCPUs (AMD EPYC, Intel Xeon).", "r²SCAN relaxation of the glass in our DFT code, 6 runs (107 atoms): 101 to 577 s each on 16 vCPUs (AMD EPYC, Intel Xeon).", "levels of the glass in our DFT code, once with HSE06 and twice with dielectric-dependent PBE0, 6 runs (107 atoms): 241 to 368 s each on 16 vCPUs (AMD EPYC).", "melt and quench of the insulator on the channel with PET-MAD, 10 runs (279 atoms): 813 to 1,765 s each on 16 vCPUs (AMD EPYC, Intel Xeon).", "r²SCAN relaxation of the stack in our DFT code, 10 runs (375 atoms): 163 to 303 s each on 16 vCPUs (AMD EPYC, Intel Xeon)."]}